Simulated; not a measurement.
{"formula": "La2Au2Al", "space_group": "C2/m", "property": "Bader charges", "method": {"name": "r²SCAN, with Bader's analysis of the density", "program": "our DFT code", "known_error": "In our tests on over 100 crystals, our DFT code's and VASP's mean charges of an element differed by 0.01 e in the median, and by about 0.3 e at most, in perchlorates, where our DFT code's match a calculation with all the electrons."}, "notes": ["Sites are numbered by element in the order of the structure's list, and are given only where an element's atoms differ by 0.05 e or more.", "A Bader charge is not an oxidation state: in a salt it's usually smaller, and in an alloy it also counts how the atoms share the space.", "Our own script averages the atoms' charges, and gives any maximum of the density on a bond between two like atoms of a non-metal or metalloid to those atoms.", "Electrons between the atoms, as in an electride, count as an atom's unless the density has a maximum there.", "The values leave out spin–orbit coupling."], "caution": "The crystal's structure or ground state is in some doubt; see the notes after the results.", "values": {"mean_charges_e": {"La": 1.42, "Au": -1.95, "Al": 1.07}, "charges_of_unlike_sites_e": {"La1": 1.45, "La2": 1.39, "Au1": -2.13, "Au2": -1.77}, "mean_basin_volumes_Å3": {"La": 24.4, "Au": 32.4, "Al": 12.9}}, "structure": {"cell": {"a": 11.356, "b": 4.475, "c": 11.335, "beta": 118.71}, "sites": [["La", "4i", 0.0015, 0, 0.3365], ["La", "4i", 0.1889, 0, 0.108], ["Au", "4i", 0.3485, 0, 0.4318], ["Au", "4i", 0.4858, 0, 0.1237], ["Al", "4i", 0.279, 0, 0.6375]], "relaxed_in": "r²SCAN", "starting_structure": "a calculated one from the Alexandria database"}, "ground_state": {"method": "r²SCAN", "program": "our DFT code", "energy_above_hull_meV_per_atom": 52, "magnetic_order": "ferromagnetic", "kind_of_order_is_decided_in_this_method": false}, "notes_on_the_results": {"notes": ["The remaining notes are on the crystal's structure and ground state.", "The magnetic order is undecided, since the lowest states are too close to rank with confidence. DFT often gives a metal weak moments that the real one lacks, so this one's may not be real."]}, "run_times": {"this_property": ["Our DFT code, r²SCAN single point with Bader charges (10 atoms, 450 k-points, spin-polarised): 1.8 min on 16 vCPUs (AMD EPYC)."]}}